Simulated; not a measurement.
{"formula": "Ca6VN5", "space_group": "P6_3/mcm", "property": "electric field gradients and quadrupole couplings", "method": {"name": "r²SCAN", "program": "dft", "known_error": "In our tests on 74 crystals, 83 quadrupole couplings of various elements lay typically 10% from the measured ones, and within 25% four times in five, though small ones can be far off."}, "notes": ["The gradients are for atoms at rest. Vzz is the tensor's principal value of largest size. A coupling is the size of eQVzz/h, for the isotope's tabulated quadrupole moment Q (Stone, IAEA, INDC(NDS)-0833, 2021). A site's number counts its element's sites in the structure's order.", "The remaining notes are on the crystal's structure and ground state.", "The gap in r²SCAN is typically 20 to 30% too narrow, by our tests."], "caution": "Some of these results are doubtful; see the notes after them.", "structure": {"cell": {"a": 6.258, "c": 12.256}, "sites": [["Ca", "12k", 0.4017, 0, 0.1184], ["V", "2a", 0, 0, 0.25], ["N", "4d", "1/3", "2/3", 0], ["N", "6g", 0.713, 0, 0.25]], "relaxed_in": "r²SCAN", "starting_structure": "a guess, made by putting other elements into another crystal's structure, and relaxing or resizing it with learned potentials"}, "values": {"sites": {"Ca": {"Vzz_1e21_V_per_m2": 3.22, "asymmetry": 0.18, "isotope": "43Ca", "quadrupole_coupling_size_MHz": 3.18, "highest_NQR_line_MHz": 0.678}, "V": {"Vzz_1e21_V_per_m2": 14.3, "asymmetry": 0.0, "Vzz_axis": "along c", "isotope": "51V", "quadrupole_coupling_size_MHz": 17.9, "highest_NQR_line_MHz": 3.84}, "N1": {"Vzz_1e21_V_per_m2": -0.52, "asymmetry": 0.0, "isotope": "14N", "quadrupole_coupling_size_MHz": 0.257, "highest_NQR_line_MHz": 0.193}, "N2": {"Vzz_1e21_V_per_m2": -3.8, "asymmetry": 0.84, "isotope": "14N", "quadrupole_coupling_size_MHz": 1.88, "highest_NQR_line_MHz": 1.8}}}, "ground_state": {"method": "r²SCAN", "program": "dft", "energy_above_hull_meV_per_atom": 39, "magnetic_order": "none"}, "notes_on_the_results": {"notes": ["By Löwdin's projections, V's d orbitals hold 3.71 electrons, and dxy + dx²−y² − (dxz + dyz)/2 − dz² is −0.25, with z along the axis of Vzz. These counts move charge from anions to cations, so they compare only between sites with like neighbours, and to about 0.03 electron. A positive imbalance makes Vzz more positive, but uneven p orbitals, which aren't counted, often outweigh it.", "Where the asymmetry is near 1, Vzz's sign and axis say little."]}, "run_times": {"this_property": ["r²SCAN single point with electric field gradients (24 atoms, 108 k-points): 13 s on 4 vCPUs (AMD EPYC).", "r²SCAN single point (24 atoms, 108 k-points): 18 s on 4 vCPUs (AMD EPYC).", "Together these used 2.1 vCPU-minutes."]}}